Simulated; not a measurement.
{"formula": "PuS2Br2", "space_group": "C2/m", "property": "one free layer's structure and bands, and the energy to peel it off the crystal", "method": {"name": "r²SCAN+rVV10, with HSE06 for the gap that is marked so", "program": "dft", "known_error": "Layers with moments or a Hubbard U are all but untested against measurement, and in our tests of r²SCAN+rVV10 on others its exfoliation energies lay within the wide scatter of measurements for three crystals and 35% under the one measurement for a fourth, the gaps of 11 monolayers were on average a fifth narrower than tunnelling spectra give on a substrate (which itself narrows them), and the ionisation energies of three dichalcogenides were within 0.15 eV of the usual values on a substrate, so that with the narrow gaps their affinities came out 0.4 to 0.6 eV too large, while wide-gap BN's ionisation energy was 1.5 eV too small. Those tests were all without HSE06."}, "notes": ["Here k is in the reciprocal vectors of the layer's cell.", "The f electrons may fill other orbitals in each run in HSE06 or with spin–orbit coupling, which isn't checked, so those gaps are less sure.", "The layer's other figures leave out spin–orbit coupling.", "The free layer keeps the order of spins that it has within the crystal, though the crystal as a whole is antiferromagnetic, and no other was tried.", "The shortest contact between the crystal's layers is S–S.", "The layer was relaxed with about 14 Å of vacuum between its images, keeping its symmetry, and wasn't tested for distortions or unstable vibrations. Its cell is converged to about 0.3% by its stress, with any steps made between relaxations in fixed cells.", "The space group and the ground state are the bulk crystal's, as are the sizes of the errors in the later notes, though their warnings about the method hold for the layer too.", "The remaining notes are on the crystal's structure and ground state.", "A partly filled 5f shell has several states in r²SCAN, and a calculation can end in one that is up to 0.1 eV per atom above the lowest, with another gap and another ranking of the magnetic orders.", "r²SCAN puts the filled 5f levels of plutonium too high and the empty ones too low, so the real gap may be much wider than r²SCAN's, as it was by 1.5 to 2 eV in our tests of three dioxides.", "r²SCAN+rVV10 can choose the wrong magnetic order, or give one to a crystal that really has none."], "caution": "Some of these results are doubtful; see the notes after them.", "values": {"exfoliation_energy_meV_per_Å2": 12.3, "exfoliation_energy_meV_per_atom": 56, "exfoliation_energy_from_a_better_stacking_meV_per_Å2": 12.7, "layer_band_gap_eV": 0.74, "layer_gap_is_direct": true, "layer_least_direct_gap_within_one_spin_eV": 0.81, "layer_valence_top_at": "k = (0.5, 0)", "layer_conduction_bottom_at": "k = (0.5, 0)", "layer_band_gap_hse06_eV": 1.45, "layer_band_gap_with_spin_orbit_eV": 0.78, "layer_ionisation_energy_eV": 6.53, "layer_electron_affinity_eV": 5.79, "layer_magnetic_order": "ferromagnetic", "layer_net_moment_μB_per_formula_unit": 4.0, "layer_thickness_between_outermost_nuclei_Å": 4.04, "layer_strain_when_freed_percent": {"least": -0.8, "greatest": 0.7}, "layer_spacing_in_the_crystal_Å": 6.48, "shortest_contact_between_layers_Å": 3.6}, "structure": {"free_layer": {"layer_group_in_its_standard_setting": "c2/m11", "cell": {"a": 7.198, "b": 7.242, "gamma": 119.8}, "columns": ["element", "x", "y", "height_Å", "moment_within_its_sphere_μB"], "atoms": [["Pu", 0.1491, 0.2982, 0.0, 4.15], ["Pu", 0.8509, 0.7018, 0.0, 4.15], ["S", 0.9874, 0.0, -2.018, -0.09], ["S", 0.7487, 0.0, -0.924, -0.1], ["S", 0.2513, 0.0, 0.924, -0.1], ["S", 0.0126, 0.0, 2.018, -0.09], ["Br", 0.1285, 0.6116, -1.649, -0.04], ["Br", 0.5169, 0.3884, -1.649, -0.04], ["Br", 0.4831, 0.6116, 1.649, -0.04], ["Br", 0.8714, 0.3884, 1.649, -0.04]], "relaxed_in": "r²SCAN+rVV10"}, "bulk_crystal": {"cell": {"a": 7.147, "b": 12.669, "c": 6.976, "beta": 111.66}, "sites": [["Pu", "4g", 0, 0.1478, 0], ["S", "4i", 0.1169, 0, 0.3113], ["S", "4i", 0.3051, 0, 0.1516], ["Br", "8j", 0.2618, 0.3068, 0.249]], "relaxed_in": "r²SCAN+rVV10", "starting_structure": "a calculated one from the Alexandria database"}}, "ground_state": {"method": "r²SCAN+rVV10", "program": "dft", "energy_above_hull_meV_per_atom": 22, "magnetic_order": "antiferromagnetic", "kind_of_order_is_decided_in_this_method": false}, "notes_on_the_results": {"notes": ["By an estimate from runs of rigid layers, the crystal would gain 0.4 meV/Å² by sliding its layers to another stacking.", "The edges of the layer's gap belong to opposite spins.", "Where the edges lie is less sure than the gap, since other valleys may come close.", "In HSE06, by the DFT code, at the same positions and without spin–orbit coupling, the layer's gap is 1.45 eV. The crystal's gap in HSE06 is 1.39 eV.", "In the DFT code's r²SCAN+rVV10, the layer's gap is 0.78 eV with spin–orbit coupling and 0.74 eV without. The run with the coupling was started with the spins along the layer's normal.", "The layer keeps about the crystal's gap, which suggests that its f electrons fill the same orbitals. If they don't, the exfoliation energy may be far off.", "The remaining notes are on the crystal's structure and ground state.", "The ground state's moments on plutonium are the spins alone, without the orbital moments that spin–orbit coupling brings. The real moments on plutonium, and their order, may be quite different, or they may vanish.", "The magnetic order is undecided, since the lowest states are too close to rank with confidence."]}, "run_times": {"this_property": ["r²SCAN+rVV10 single point, 9 runs (spin-polarised): from 43 s (10 atoms, 25 k-points, cell with vacuum) to 16 min (20 atoms, 75 k-points) on 16 vCPUs, summing to 44 min.", "r²SCAN+rVV10 relaxation in a fixed cell, 4 runs (10 atoms, 25 k-points, spin-polarised, cell with vacuum): from 51 s (3 steps) to 2.2 min (6 steps) on 16 vCPUs (AMD EPYC), summing to 6.4 min.", "r²SCAN+rVV10 single point with band energies, 5 runs (10 atoms, spin-polarised, cell with vacuum): from 64 s (25 k-points, bands at 35 k-points) to 2.0 min (16 k-points, bands at 14 k-points) on 16 vCPUs, summing to 6.7 min.", "HSE06 single point with band energies, 2 runs (10 atoms, 12 k-points, bands at 2 k-points, spin-polarised, cell with vacuum): 9.4 to 23 min each on 32 vCPUs.", "HSE06 single point with band energies, 2 runs (20 atoms, 12 k-points, bands at 2 k-points, spin-polarised): 11 to 16 min each on 16 vCPUs (AMD EPYC).", "PBEsol+U single point, 4 runs (spin-polarised): from 13 s (10 atoms, 4 k-points, cell with vacuum) to 2.7 min (20 atoms, 9 k-points) on 4 vCPUs (Intel Xeon), summing to 5.4 min.", "PBEsol+U search for the lowest filling of the orbitals, 2 runs (spin-polarised, light settings): 3.2 min (10 atoms, 4 k-points, cell with vacuum) and 4.0 min (20 atoms, 9 k-points) on 4 vCPUs (Intel Xeon).", "r²SCAN+rVV10+SOC single point with band energies (10 atoms, 16 k-points, bands at 14 k-points, cell with vacuum): 2.7 min on 16 vCPUs (AMD EPYC).", "Together these used 41 vCPU-hours."]}}